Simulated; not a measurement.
{"formula": "LaAgTe2", "space_group": "P-42_1m", "property": "band gap", "method": {"name": "HSE06, without phonons or spin–orbit coupling, but for the values that name the coupling", "program": "dft", "known_error": "In our tests on 80 compounds of Cu or Ag, HSE06 missed the measured gap by 0.35 eV on average, and was usually too narrow."}, "notes": ["The change that spin–orbit coupling makes to the gap is from HSE06 made self-consistent with it."], "structure": {"cell": {"a": 7.34, "c": 4.893}, "sites": [["Ag", "2a", 0, 0, 0], ["La", "2c", 0, 0.5, 0.2195], ["Te", "4e", 0.2007, 0.7007, 0.7323]], "relaxed_in": "r²SCAN+rVV10", "starting_structure": "a calculated one from the Alexandria database"}, "values": {"band_gap_eV": 1.64, "gap_type": "direct", "valence_top_at": "Γ", "conduction_bottom_at": "Γ", "least_direct_gap_eV": 1.64, "band_gap_with_spin_orbit_eV": 1.63, "least_direct_gap_with_spin_orbit_eV": 1.63}, "ground_state": {"method": "r²SCAN+rVV10", "program": "dft", "energy_above_hull_meV_per_atom": 85, "band_gap_eV": 1.27, "band_gap_with_spin_orbit_eV": 1.27, "magnetic_order": "none"}, "notes_on_the_results": {"notes": ["The remaining notes are on the crystal's structure and ground state.", "Another structure of this formula, one from Alexandria in space group P2_1/c, lies 79 meV per atom below the crystal."]}, "run_times": {"this_property": ["HSE06 single point with band energies (8 atoms, 54 k-points, bands at 1 k-point): 17 s on 16 vCPUs (Intel Xeon).", "HSE06 single point (8 atoms, 16 k-points): 16 s on 16 vCPUs (Intel Xeon).", "HSE06+SOC single point (8 atoms, 16 k-points): 64 s on 16 vCPUs (AMD EPYC).", "Together these used 26 vCPU-minutes."]}}